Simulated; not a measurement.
{"formula": "Mg5CuIn4", "space_group": "P4/mmm", "property": "optical response and colour of a metal", "method": {"name": "r²SCAN", "program": "dft", "known_error": "In our tests on 21 metals, its reflectance near 633 nm missed the measured one by 4 percentage points in the median, but by 19 to 28 in copper, TiN and AuAl₂, and in an earlier test by 38 in VN."}, "notes": ["The spectrum is that of independent particles, without local fields or spin–orbit coupling. The free electrons' damping isn't calculated, but taken as 0.1 eV. The transitions between bands are smeared by 0.1 eV, and their lifetimes, which would smooth peaks and dips, are left out.", "A reflectance is a flat surface's at normal incidence, and the colour is that of its mirror reflection in daylight. They and ε are means over polarisations. The film is free-standing and has that mean ε, and the sunlight is AM1.5G. The sphere is far smaller than the wavelength, and a value for a range is a mean over photon energy. The dip is the lowest clear local minimum from 390 to 750 nm, and its place is only rough.", "The lowest plasmon is taken as the first energy at which ε₁ rises through zero with an ε₂ under 2, or under 5 if that zero is sharp. The strongest peak of energy loss can lie far higher. Over 8 eV ε₁ often grazes zero, so the plasmon can be many eV wide, and another zero could have counted. Its energy hasn't been tested against measurement."], "values": {"unscreened_plasma_energy_of_free_electrons_eV": 8.35, "least_unscreened_plasma_energy_over_polarisations_eV": 7.4, "polarisation_of_plasmon_and_onset": "across c", "lowest_plasmon_eV": 11.67, "interband_onset_eV": null, "reflectance_percent": {"450 nm": 79, "550 nm": 84, "633 nm": 85, "650 nm": 85}, "permittivity_at_633_nm": {"ε1": -32, "ε2": 18}, "dip_in_reflectance": {"wavelength_nm": 480, "reflectance_percent": 77}, "interband_ε2": {"0.5 eV": 63, "0.75 eV": 26, "1 eV": 44, "1.25 eV": 54, "1.5 eV": 26, "2 eV": 15, "3 eV": 6.5, "5 eV": 1.4}, "plasmonic_quality_−ε1/ε2_at_633_nm": 1.8, "colour_CIELAB": {"L*": 93, "a*": 1, "b*": 3, "C*": 4}, "sunlight_absorbed_by_an_opaque_piece_percent": 15, "daylight_through_a_10_nm_film_percent": 20, "width_of_hyperbolic_range_eV": 0.0, "absorption_of_a_small_sphere_in_water_um2_per_um3": {"400 to 700 nm": 7.1, "700 to 1350 nm": 1.6}, "mean_interband_ε2_from_800_to_2500_nm": 40}, "structure": {"cell": {"a": 3.216, "c": 20.479}, "sites": [["Mg", "1a", 0, 0, 0], ["Mg", "2g", 0, 0, 0.2149], ["Mg", "2g", 0, 0, 0.4269], ["Cu", "1d", 0.5, 0.5, 0.5], ["In", "2h", 0.5, 0.5, 0.1071], ["In", "2h", 0.5, 0.5, 0.3201]], "relaxed_in": "r²SCAN", "starting_structure": "a calculated one from the Alexandria database"}, "ground_state": {"method": "r²SCAN", "program": "dft", "energy_above_hull_meV_per_atom": 22, "magnetic_order": "none"}, "notes_on_the_results": {"notes": ["The free electrons' plasma energy is 8.35 eV (8.8 across c and 7.4 along c). The plasmon is given for light polarised across c, where the crystal conducts best. With the transitions between bands, the lowest plasmon lies at 11.67 eV, where that polarisation's ε₁ rises through zero and ε₂, with the free electrons' part, is 0.16.", "Up to 8 eV, the mean ε₂ of the transitions between bands has a local peak of 65 at 1.2 eV. For light polarised across c, the ε₂ of the transitions between bands is already over 1 at 0.3 eV, the lowest energy that is looked at, so no onset is given. A clear window, in which it stays under 1 just above the plasmon, is looked for only where the plasmon lies under 5 eV.", "At 633 nm, depending on the polarisation, it reflects 84% across c and 87% along c, a contrast of 3 points.", "Between 0.5 and 5 eV, a small sphere of it in water absorbs with its most prominent peak at 2.56 eV, where its cross-section for each volume is 10 μm² per μm³ and ε is −11 + 16i for the polarisation that absorbs most. By 5 eV that cross-section has risen further, to 127. The sphere's plasmon needs ε₁ near −3.5 and a small ε₂."]}, "run_times": {"this_property": ["r²SCAN single point with independent-particle optics (10 atoms, 392 k-points, 124 bands, k·p interpolation between the k-points): 2.3 min on 4 vCPUs (AMD EPYC)."]}}